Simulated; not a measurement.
{"material": "P4/nmm BiOCl(001) on Fm-3m ZrN(100)", "what": "A dielectric film's permittivity, and the inverse capacitance of its ideal interface, calculated in r²SCAN+rVV10", "check_against_measurements": "The interface capacitance from this method failed its check against measurements, so it is only an ideal, abrupt interface's and shouldn't be taken for a real device's. On six measured capacitors it did worse than guessing, being about 60 m²/F too low for two of amorphous Al₂O₃, for which sapphire stood in, and from 7 too low to 9 too high for the others. The permittivities were far better than guessing, but also missed the bars that were set beforehand: the static one through a few crystals with soft modes, and the electronic one narrowly.", "cell": {"method": "Both lattices are from r²SCAN+rVV10 in VASP, and the electrode is strained to fit the film. This is the pair's smallest fit, whose faces needn't be those that would grow. The learned potential PET-MAD, with D3's dispersion, relaxed 32 placings and chose the endings and how the two lie. r²SCAN+rVV10 in our DFT code then relaxed the stack to 0.01 eV/Å, within any symmetry that it nearly had, and with the electrode's last 3 Å held where that potential left it. The DFT runs have no spin. It wasn't searched for unstable modes, and nothing tests whether the two would react.", "film": {"bulk_lattice_lengths_A": [3.893, 3.893, 7.352], "atoms": 150, "thickness_between_outer_atoms_A": 34.8, "plane_at_the_interface_before_relaxing": "5 Cl"}, "electrode": {"bulk_lattice_lengths_A": [4.58, 4.58, 4.58], "atoms": 80, "thickness_between_outer_atoms_A": 9.6, "plane_at_the_interface_before_relaxing": "8 Zr and 8 N", "strain_in_the_plane": "−5.0% and −5.0%"}, "shortest_distance_across": "2.80 Å, from the electrode's Zr to the film's Cl"}, "with_frozen_ions": {"method": "r²SCAN+rVV10, with electrons and then holes drawn in by a charged sheet over the film. The ions are frozen.", "program": "our DFT code", "no_value": "The gate changed the filling of the film's own levels by more than our limit, which is 2% of the added carriers, with both electrons and holes. That says nothing of a real stack's leakage, since this functional's gaps are too narrow and the levels may belong to the film's cut faces."}, "bulk_crystal": {"method": "The dielectric response of the film's bulk crystal in r²SCAN+rVV10, along the film's normal, at 0 K and in a fixed cell", "program": "our DFT code", "known_error": "Against measurements, the electronic value was 5% too high on average (41 crystals). The static one was a median of 5% off (43), but up to 60% too high where a mode is soft, and over three times too high in rutile.", "pressure_at_this_lattice_GPa": -0.1, "static_permittivity": 11.8, "electronic_permittivity": 4.77}, "structure": {"about": "As relaxed above. The first 150 atoms are the film's.", "cell_in_the_plane_A": [[3.893, 7.786], [-7.786, 3.893]], "symbols": "Cl Bi O O Bi Cl Cl Bi O O Bi Cl Cl Bi O O Bi Cl Cl Bi O O Bi Cl Cl Bi O O Bi Cl Cl Bi O O Bi Cl Cl Bi O O Bi Cl Cl Bi O O Bi Cl Cl Bi O O Bi Cl Cl Bi O O Bi Cl Cl Bi O O Bi Cl Cl Bi O O Bi Cl Cl Bi O O Bi Cl Cl Bi O O Bi Cl Cl Bi O O Bi Cl Cl Bi O O Bi Cl Cl Bi O O Bi Cl Cl Bi O O Bi Cl Cl Bi O O Bi Cl Cl Bi O O Bi Cl Cl Bi O O Bi Cl Cl Bi O O Bi Cl Cl Bi O O Bi Cl Cl Bi O O Bi Cl Cl Bi O O Bi Cl Zr N Zr N Zr N Zr N Zr N Zr N Zr N Zr N Zr N Zr N Zr N Zr N Zr N Zr N Zr N Zr N Zr N Zr N Zr N Zr N Zr N Zr N Zr N Zr N Zr N Zr N Zr N Zr N Zr N Zr N Zr N Zr N Zr N Zr N Zr N Zr N Zr N Zr N Zr N Zr N", "positions_A": "-1.92 3.93 52.99; -3.87 5.87 51.63; -3.87 3.93 50.38; -1.92 5.87 50.38; -1.92 3.93 49.13; -3.87 5.87 47.79; -1.93 3.93 45.60; -3.87 5.87 44.28; -3.87 3.93 43.02; -1.93 5.87 43.02; -1.93 3.93 41.78; -3.87 5.87 40.44; -1.93 3.92 38.24; -3.88 5.87 36.93; -3.88 3.92 35.67; -1.93 5.87 35.67; -1.93 3.92 34.43; -3.88 5.87 33.08; -1.93 3.92 30.89; -3.88 5.87 29.59; -3.88 3.92 28.32; -1.94 5.87 28.32; -1.94 3.92 27.09; -3.88 5.87 25.71; -1.95 3.92 23.51; -3.89 5.87 22.25; -3.90 3.91 20.96; -1.93 5.86 20.96; -1.95 3.92 19.78; -3.84 5.89 18.31; -1.92 7.82 52.99; -3.87 9.77 51.63; -3.87 7.82 50.38; -1.92 9.77 50.38; -1.92 7.82 49.13; -3.87 9.77 47.79; -1.93 7.82 45.60; -3.87 9.76 44.28; -3.87 7.82 43.02; -1.93 9.76 43.02; -1.93 7.82 41.78; -3.87 9.76 40.44; -1.93 7.82 38.24; -3.88 9.76 36.93; -3.88 7.82 35.67; -1.93 9.76 35.67; -1.93 7.82 34.43; -3.88 9.76 33.08; -1.93 7.82 30.89; -3.88 9.76 29.59; -3.88 7.82 28.32; -1.94 9.76 28.32; -1.94 7.82 27.09; -3.88 9.76 25.71; -1.95 7.80 23.51; -3.89 9.77 22.24; -3.89 7.82 20.96; -1.95 9.76 20.94; -1.94 7.80 19.78; -3.88 9.92 18.19; -5.82 3.93 52.99; 0.02 1.98 51.63; 0.02 0.03 50.38; -5.82 5.87 50.38; -5.82 3.93 49.13; 0.02 1.98 47.79; -5.82 3.93 45.60; 0.02 1.98 44.28; 0.02 0.03 43.02; -5.82 5.87 43.02; -5.82 3.93 41.78; 0.02 1.98 40.44; -5.82 3.92 38.24; 0.02 1.98 36.93; 0.02 0.03 35.67; -5.82 5.87 35.67; -5.82 3.92 34.43; 0.02 1.98 33.08; -5.83 3.92 30.89; 0.01 1.98 29.59; 0.01 0.03 28.32; -5.83 5.87 28.32; -5.83 3.92 27.09; 0.01 1.98 25.71; -5.83 3.93 23.51; 0.00 1.97 22.24; 0.00 0.05 20.95; -5.84 5.87 20.96; -5.84 3.93 19.78; -0.18 2.01 18.19; 1.97 3.93 52.99; 0.02 5.87 51.63; 0.02 3.93 50.38; 1.97 5.87 50.38; 1.97 3.93 49.13; 0.02 5.87 47.79; 1.97 3.93 45.60; 0.02 5.87 44.28; 0.02 3.93 43.02; 1.97 5.87 43.02; 1.97 3.93 41.78; 0.02 5.87 40.44; 1.96 3.92 38.24; 0.02 5.87 36.93; 0.02 3.92 35.67; 1.96 5.87 35.67; 1.96 3.92 34.43; 0.02 5.87 33.08; 1.96 3.92 30.89; 0.01 5.87 29.59; 0.01 3.92 28.32; 1.96 5.87 28.32; 1.96 3.92 27.09; 0.01 5.87 25.71; 1.96 3.91 23.51; 0.01 5.86 22.25; 0.01 3.92 20.94; 1.97 5.87 20.96; -5.82 7.81 19.78; 0.16 5.81 18.20; 1.97 7.82 52.99; 0.02 9.77 51.63; 0.02 7.82 50.38; -1.92 1.98 50.38; 1.97 7.82 49.13; 0.02 9.77 47.79; 1.97 7.82 45.60; 0.02 9.76 44.28; 0.02 7.82 43.02; -1.93 1.98 43.02; 1.97 7.82 41.78; 0.02 9.76 40.44; 1.96 7.82 38.24; 0.02 9.76 36.93; 0.02 7.82 35.67; -1.93 1.98 35.67; 1.96 7.82 34.43; 0.02 9.76 33.08; 1.96 7.82 30.89; 0.01 9.76 29.59; 0.01 7.81 28.32; -1.94 1.98 28.32; 1.96 7.82 27.09; 0.01 9.76 25.71; 1.95 7.82 23.52; 0.00 9.75 22.25; 0.00 7.79 20.96; -1.96 1.97 20.96; 1.95 7.81 19.76; -0.07 9.57 18.19; -0.11 8.73 6.25; 1.84 7.75 6.00; 1.83 7.75 8.48; 0.86 5.80 8.45; -0.11 8.72 10.75; 1.83 7.75 10.84; 1.84 7.75 13.18; -0.11 8.73 13.13; -0.11 8.75 15.47; 1.84 7.75 15.59; -2.06 4.83 6.25; -0.11 3.86 6.00; -0.11 3.86 8.48; -1.08 1.91 8.45; -2.06 4.83 10.75; -0.11 3.86 10.81; -0.11 3.86 13.13; -2.06 4.83 13.10; -2.06 4.84 15.36; -0.11 3.86 15.46; 0.86 5.81 6.25; -4.98 8.73 6.00; -4.98 8.72 8.48; -5.95 6.78 8.45; 0.86 5.81 10.75; -4.98 8.72 10.82; -4.99 8.74 13.14; 0.86 5.80 13.13; 0.84 5.81 15.48; -5.00 8.71 15.49; -4.00 10.67 6.25; -2.06 9.70 6.00; -2.06 9.70 8.48; -3.03 7.75 8.45; -4.01 10.67 10.75; -2.06 9.70 10.81; -2.06 9.70 13.13; -4.00 10.67 13.13; -4.00 10.65 15.47; -2.05 9.70 15.47; -1.08 1.91 6.25; -6.92 4.83 6.00; -6.92 4.83 8.48; -4.00 10.67 8.45; -1.09 1.91 10.75; -6.93 4.83 10.81; -6.94 4.82 13.13; -1.08 1.91 13.13; -1.06 1.91 15.47; -6.91 4.81 15.47; -5.95 6.78 6.25; -4.00 5.81 6.00; -4.01 5.80 8.48; -4.98 3.86 8.45; -5.95 6.78 10.75; -4.00 5.80 10.79; -4.00 5.81 13.09; -5.95 6.78 13.10; -5.95 6.77 15.36; -4.01 5.80 15.37; -3.03 7.75 6.25; -1.08 6.78 6.00; -1.09 6.78 8.48; -2.06 4.83 8.45; -3.03 7.75 10.75; -1.08 6.78 10.82; -1.07 6.79 13.13; -3.03 7.75 13.11; -3.04 7.75 15.36; -1.10 6.80 15.48; -4.98 3.86 6.25; -3.03 2.89 6.00; -3.03 2.88 8.48; -0.11 8.72 8.45; -4.98 3.86 10.75; -3.03 2.88 10.81; -3.02 2.87 13.13; -4.98 3.86 13.10; -4.97 3.86 15.35; -3.01 2.90 15.46"}, "run_times": ["structure search with the learned potential PET-MAD and D3 (230 atoms): 574 s on 16 vCPUs (AMD EPYC).", "r²SCAN+rVV10 relaxation of the stack in our DFT code (230 atoms): 882 s on 32 vCPUs (AMD EPYC).", "r²SCAN+rVV10 gating of the stack with frozen ions in our DFT code, 2 runs (230 atoms): 1,233 to 1,255 s each on 32 vCPUs (AMD EPYC).", "r²SCAN+rVV10 dielectric response of the bulk crystal in our DFT code (6 atoms): 39 s on 16 vCPUs (AMD EPYC)."]}